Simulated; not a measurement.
{"material": "Pd(001) on LaScO₃(001) (orthorhombic perovskite structure)", "family": "metal films on oxides and halides", "design": {"metal": "Pd(001)", "substrate": "LaScO3(001)"}, "interface": "Pd(001) on LaScO₃(001) (orthorhombic perovskite structure)", "metal_structure": "fcc", "model": "A clean film on a clean face, at 0 K. It is strained to a common cell with at least six of its atoms to a layer, and never to a smaller one or a multiple of that, even where the two lattices match, so it usually meets the face at many different sites. The work of adhesion is the work to part them, or twice the metal's surface energy if that is less. The contact angle follows from it by the Young–Dupré equation.", "method": "r²SCAN+rVV10 with PAW at 450 eV, in the DFT code. The learned potential PET-MAD searched for the face's reconstruction and the film's placing, and DFT relaxed the lowest that it found, with the ceramic's lower half held and the film's outer layers rigid. There is no dipole correction. Each material's crystal and surface energy, and an insulator's band edges, were calculated once beforehand, and aren't among this design's timed runs.", "check_against_measurements": {"summary": "The work of adhesion was compared with published wetting, mostly read at second hand (Harding 1970, Ogino 1973, Li 1992, Gladkikh 2015, and others). Nearly all is of liquid drops, whose works were divided by 0.78, the median ratio of the liquids' measured tensions to the calculated surface energies. On 46 pairs, changes were 0.73 J/m² off, against 0.84 for predicting none, but changes of substrate alone were no better than predicting none, and Fe, Co and Ni on silica came out about 1 J/m² too low. So the least change is supported only for a change of metal. A single contact angle, fitted to all pairs, does better, at 0.60. Pairs that reacted in the laboratory were left out, though some are allowed here, such as Ti on MgO. The angle was not scored, and the height and the barrier are unchecked. Three pairs that were found later, on Y₂O₃ and BaTiO₃, were missed by 0.4 to 0.6 J/m², and leave those figures nearly as they are. Only 16 of the listed crystals were compared, so the rest are unchecked, as are films of Sb, Bi and compounds.", "properties": {"work of adhesion": {"bar": "missed, with an error in a change of 0.73 J/m² where at most 0.45 was allowed, and 73% of signs right where 80% were needed", "least_change_taken_as_resolved": "0.8 J/m²"}}, "failed": {"a work of adhesion's change between two substrates": "an error in a change of 0.68 J/m², against a bar of 0.45 and 0.60 for predicting no change"}}, "work_of_adhesion_J_per_m2": 1.61, "work_to_part_J_per_m2": 1.61, "work_to_part_before_sides_relax_J_per_m2": 1.81, "work_to_part_by_PET_MAD_J_per_m2": 1.19, "given_back_as_sides_relax_J_per_m2": {"film": 0.05, "ceramic": 0.15}, "contact_angle_degrees": 104, "metal_surface_energy_J_per_m2": 2.1, "ceramic_surface_energy_mean_of_both_faces_J_per_m2": 1.52, "first_layer_above_highest_ceramic_atom_angstrom": 1.97, "first_layer_to_nearest_ceramic_atom": {"Pd–O": {"least_angstrom": 2.05, "mean_angstrom": 2.71, "film_atoms": 6, "film_atoms_near_the_least": 3, "near_means_within_angstrom": 0.35}, "Pd–La": {"least_angstrom": 2.99, "mean_angstrom": 3.29, "film_atoms": 6, "film_atoms_near_the_least": 4, "near_means_within_angstrom": 0.35}, "Pd–Sc": {"least_angstrom": 3.06, "mean_angstrom": 3.37, "film_atoms": 6, "film_atoms_near_the_least": 4, "near_means_within_angstrom": 0.35}}, "in_the_top_angstrom_of_a_cell_of_the_bare_face": "3 O, 2 La and 2 Sc", "area_angstrom2": 46.6, "film_principal_strains": [0.0494, -0.0223], "angle_as_laid_between_film_shortest_in_plane_bond_and_face_shortest_repeat_degrees": 0.0, "k_mesh": [5, 3, 1], "electron_barrier_with_HSE06_edges_eV": 3.05, "ceramic_HSE06_gap_on_its_mesh_eV": 5.86, "barrier_range_over_the_middle_atoms_eV": 0.36, "barrier_definition": "The bulk's HSE06 conduction edge, lined up on the electrostatic potential at the slab's middle atoms, less the slab's r²SCAN+rVV10 Fermi level. The range is the span of those atoms' line-ups. That span is between single sites of a thin, relaxed slab, and isn't the mean's error. In 173 test designs the innermost atoms alone moved the mean by at most about 0.25 eV.", "bulk_HSE06_and_r2SCAN_edges_seconds_on_16_CPUs": 309, "crystals": ["LaScO₃ is indexed in Pnma, with a = 5.776 Å, b = 8.071 Å, c = 5.665 Å, as DFT relaxed it. It started from the Crystallography Open Database's entry 1532823, which PET-MAD relaxed first."], "structure_relaxed_by_PET_MAD": {"cell_angstrom": [[5.776, 0.0, 0.0], [0.0, 8.071, 0.0], [0.0, 0.0, 28.96]], "elements": ["O", "O", "O", "La", "Sc", "Sc", "La", "O", "O", "O", "O", "O", "O", "La", "Sc", "Sc", "La", "O", "O", "O", "O", "O", "O", "La", "Sc", "Sc", "La", "O", "O", "O", "O", "O", "O", "La", "Sc", "Sc", "La", "O", "O", "O", "Pd", "Pd", "Pd", "Pd", "Pd", "Pd", "Pd", "Pd", "Pd", "Pd", "Pd", "Pd", "Pd", "Pd", "Pd", "Pd", "Pd", "Pd", "Pd", "Pd", "Pd", "Pd", "Pd", "Pd"], "positions_angstrom": [[3.713, 4.114, 5.5], [3.713, 8.003, 5.502], [0.271, 2.022, 5.806], [2.697, 6.058, 6.321], [5.529, 0.083, 6.372], [5.529, 3.96, 6.371], [2.684, 2.023, 6.149], [0.149, 6.058, 6.53], [1.631, 3.757, 7.514], [1.63, 0.295, 7.516], [4.666, 3.684, 8.126], [4.666, 0.357, 8.128], [3.124, 6.056, 8.607], [0.253, 2.021, 9.157], [2.876, 8.07, 9.166], [2.877, 4.042, 9.165], [5.584, 6.056, 9.18], [2.703, 2.02, 9.693], [1.18, 4.453, 10.339], [1.18, 7.654, 10.339], [4.073, 4.476, 10.852], [4.071, 7.632, 10.852], [5.563, 2.02, 11.478], [2.652, 6.054, 11.98], [5.761, 8.067, 12.035], [5.762, 4.04, 12.035], [3.13, 2.02, 12.051], [0.221, 6.055, 12.568], [1.778, 3.662, 13.096], [1.774, 0.381, 13.099], [4.535, 3.709, 13.702], [4.537, 0.323, 13.704], [3.025, 6.052, 14.454], [5.632, 2.014, 15.072], [2.73, 0.03, 14.838], [2.731, 4.006, 14.84], [5.461, 6.052, 14.881], [3.105, 2.017, 15.416], [0.872, 4.163, 15.643], [0.874, 7.937, 15.653], [6.765, 4.656, 17.623], [6.645, 1.983, 17.809], [6.782, 7.383, 17.622], [9.63, 4.676, 17.627], [9.487, 1.977, 17.515], [9.637, 7.346, 17.617], [8.142, 6.02, 19.56], [8.156, 3.335, 19.614], [8.159, 0.631, 19.615], [5.3, 6.018, 19.567], [5.2, 3.329, 19.597], [5.198, 0.632, 19.592], [6.692, 4.672, 21.514], [6.692, 1.982, 21.514], [6.692, 7.363, 21.514], [9.58, 4.672, 21.514], [9.58, 1.982, 21.514], [9.58, 7.363, 21.514], [8.136, 6.018, 23.46], [8.136, 3.327, 23.46], [8.136, 0.637, 23.46], [5.248, 6.018, 23.46], [5.248, 3.327, 23.46], [5.248, 0.637, 23.46]]}, "structure_relaxed_by_DFT": {"cell_angstrom": [[5.776, 0.0, 0.0], [0.0, 8.071, 0.0], [0.0, 0.0, 28.96]], "elements": ["O", "O", "O", "La", "Sc", "Sc", "La", "O", "O", "O", "O", "O", "O", "La", "Sc", "Sc", "La", "O", "O", "O", "O", "O", "O", "La", "Sc", "Sc", "La", "O", "O", "O", "O", "O", "O", "La", "Sc", "Sc", "La", "O", "O", "O", "Pd", "Pd", "Pd", "Pd", "Pd", "Pd", "Pd", "Pd", "Pd", "Pd", "Pd", "Pd", "Pd", "Pd", "Pd", "Pd", "Pd", "Pd", "Pd", "Pd", "Pd", "Pd", "Pd", "Pd"], "positions_angstrom": [[3.713, 4.114, 5.5], [3.713, 8.003, 5.502], [0.271, 2.022, 5.806], [2.697, 6.058, 6.321], [5.529, 0.083, 6.372], [5.529, 3.96, 6.371], [2.684, 2.023, 6.149], [0.149, 6.058, 6.53], [1.631, 3.757, 7.514], [1.63, 0.295, 7.516], [4.666, 3.684, 8.126], [4.666, 0.357, 8.128], [3.124, 6.056, 8.607], [0.253, 2.021, 9.157], [2.876, 8.07, 9.166], [2.877, 4.042, 9.165], [5.584, 6.056, 9.18], [2.703, 2.02, 9.693], [1.18, 4.453, 10.339], [1.18, 7.654, 10.339], [4.071, 4.471, 10.852], [4.069, 7.638, 10.854], [5.58, 2.016, 11.509], [2.672, 6.052, 11.989], [5.766, 8.061, 12.021], [5.766, 4.043, 12.021], [3.117, 2.015, 12.048], [0.214, 6.052, 12.567], [1.749, 3.632, 13.121], [1.747, 0.401, 13.125], [4.528, 3.74, 13.685], [4.528, 0.287, 13.685], [3.012, 6.049, 14.45], [5.687, 2.012, 14.938], [2.741, 0.023, 14.842], [2.742, 4.003, 14.84], [5.472, 6.049, 14.865], [3.13, 2.013, 15.375], [0.871, 4.142, 15.635], [0.872, 7.953, 15.642], [6.744, 4.677, 17.607], [6.662, 1.991, 17.769], [6.751, 7.376, 17.606], [9.601, 4.695, 17.613], [9.505, 1.991, 17.467], [9.603, 7.358, 17.612], [8.113, 6.026, 19.534], [8.165, 3.338, 19.559], [8.167, 0.642, 19.56], [5.296, 6.025, 19.531], [5.201, 3.333, 19.534], [5.2, 0.645, 19.533], [6.693, 4.679, 21.435], [6.693, 1.989, 21.435], [6.693, 7.37, 21.435], [9.581, 4.679, 21.435], [9.581, 1.989, 21.435], [9.581, 7.37, 21.435], [8.137, 6.024, 23.381], [8.137, 3.334, 23.381], [8.137, 0.644, 23.381], [5.249, 6.024, 23.381], [5.249, 3.334, 23.381], [5.249, 0.644, 23.381]]}, "run_times": ["search of a film's placings with PET-MAD (64 atoms): 74 s on 16 vCPUs (Intel Xeon).", "r²SCAN+rVV10 relaxation of a slab, 5 runs (24 to 64 atoms): 43 to 189 s each on 16 vCPUs (AMD EPYC, Intel Xeon).", "r²SCAN+rVV10 levels of a slab (64 atoms): 85 s on 16 vCPUs (AMD EPYC)."]}